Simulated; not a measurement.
{"step": "MoCl5* + Si* → MoCl4* + SiCl*", "face": "tetragonal MoSi₂(112)", "about": "Part of a network of reactions for the thermal atomic layer deposition of MoSi2 on itself. The slab was cut from the crystal at rev-vdW-DF2's lattice (a = 3.215, c = 7.867 Å), and is 8.3 Å thick, with its lowest 57% of atoms held and Si outermost. In rev-vdW-DF2 it had the lowest surface energy of 19 endings of 9 low-index faces that aren't polar, each in its smallest cell, at chemical potentials midway between those of the film's equilibria with its two neighbouring solids. In rev-vdW-DF2's tests of this slab with Cl, CO and an adatom, a finer k-mesh than the energies' moved an energy of adsorption by up to 0.02 eV (1.8%), a wider cell (where the site was the same) by 0.03 eV (2.3%), and more held layers by 0.09 eV (7.4%), where the percentages are of those energies' mean size. Its outer atoms shift off their symmetric places, in patterns that lie within 0.02 eV a cell of one another. The film is taken to be this form of the crystal, though it may grow in another, or be amorphous.", "method": "Plane-wave PAW DFT in our DFT code. rev-vdW-DF2 made the structures and vibrations, from starts that learned potentials proposed, and r²SCAN+rVV10, optB88-vdW and RPBE are single points on those structures. optB88-vdW is close kin to rev-vdW-DF2, so their agreement shows little, and RPBE has no dispersion, so it binds large fragments too weakly. A star marks what is adsorbed. Each fragment is alone in its cell on a clean face, where a film that grows is crowded and rough. Energies are electronic, with no zero-point energy unless they say so. The slab is Mo24Si60, with its lowest 48 atoms held, in a cell of 1.24 nm² by 25 Å, with a dipole correction. Its k-mesh is 2×2 shifted for structures and 3×3 for energies, which are extrapolated from a Gaussian smearing of 0.2 eV. Each energy had a search for lower electronic states. rev-vdW-DF2's also tested for a magnet, and the other methods have spin only where it found one. Wavenumbers are with the slab held still, so by the reduced mass the stretch of a bond to one of its atoms is too low, by up to about half where that atom is much the lighter. Reactants and products are each at their lowest found, and apart, from runs that aren't among those timed here. For a metal complex that any cycle doses, a whole silane, H2, O2, O3 and N2O, that is only among the forms in which it lands from the gas. Atoms count as bonded within 1.22 times the sum of their covalent radii plus 0.1 Å, and hollows of different stacking aren't told apart.", "search": "The learned potential PET-MAD began 36 scans and 80 guesses with the bonds half made, and refined the lowest, which it also tried at 24 other places. Another learned potential climbed from 32 copies of the lowest tops. DFT tried 2 of the lowest paths, and a lower one may exist. Moves between sites and conformers are taken to be faster than the step. One calculator jumped between all these structures, which is the likely cause of any warning on its trajectory's energy.", "known_errors": ["Against 15 barriers of small molecules on Ru, Rh, Ir and NiAl, derived from measurements (three are those of functionals that match molecular beams, one of them RPBE), the mean absolute error was 0.41 eV (46% of the mean size) in rev-vdW-DF2, 0.50 (55%) in r²SCAN+rVV10, 0.35 (39%) in optB88-vdW and 0.16 (18%) in RPBE. On average rev-vdW-DF2 put the 7 from the gas 0.56 eV (77%) too low, the 5 splittings on the surface 0.29 eV (31%) too low and the 3 recombinations 0.28 eV (22%) too high. In rev-vdW-DF2, 29 differences between them of over 0.2 eV (0.87 on average) were 58% off, and 86% had the right sign. So rev-vdW-DF2 missed our pass mark (0.2 eV and 25%, with differences under 50% off and 85% right in sign). RPBE met it. Trends between faces are barely tested. No measured case had a halogen, a precursor or a large ligand, or was on Mo or a silicide.", "In all 26 whole reactions that were checked against tabulated enthalpies (of metal halides, carbonyls and RuO₄), all four methods put the way from the gaseous precursor to the film too far uphill, by a mean 1.6 to 1.9 eV a molecule (47% to 57% of the mean size). Their spread doesn't show this error, and how it's shared among the steps is unknown.", "A random 162 steps were searched again on PET-MAD alone, about three times as hard and from another seed. In rev-vdW-DF2 its top was over 0.1 eV lower (about 14% of a typical barrier) in 24, and that much higher in 11. Only 10 of the lower ones were converged saddles that lead to the products, and those were at most 0.5 eV lower.", "As a test of the program alone, VASP made r²SCAN+rVV10 single points on the same structures for 1099 steps of smaller fragments without spin. Its barriers differed from our DFT code's by a mean 0.004 eV (0.6% of their mean size), and by at most 0.03."], "outcome": "The top is a saddle that was converged on DFT's forces, with a negative curvature along its mode. DFT relaxations from its two sides gave the structures before and after it. Those could stop at 0.05 eV/Å, so either may be a shelf and no true minimum.", "reaction_energy_eV": {"rev-vdW-DF2": 0.08, "r²SCAN+rVV10": -0.07, "optB88-vdW": 0.03, "RPBE": -0.09, "range": "0.17 eV, of values near zero (0.15 eV without RPBE)", "signs": "differ"}, "in_rev-vdW-DF2": {"apart": {"MoCl5*": "Mo to 2 Mo and 2 Si; Cl to 1 Si (×4)", "Si*": "Si to 1 Mo and 4 Si", "MoCl4*": "Mo to 1 Mo and 2 Si; Cl to 1 Si (×3)", "SiCl*": "Si to 1 Mo and 4 Si"}, "along_the_path": {"before": {"eV_against_the_top_on_the_structures_mesh": -0.86, "parting_Mo1–Cl3_Å": 2.43, "forming_Cl3–Si7_Å": 3.28, "bonded": "Mo to 1 Mo and 2 Si; Cl to 1 Si (×4); Si to 1 Mo and 4 Si"}, "top": {"eV_against_the_top_on_the_structures_mesh": 0.0, "parting_Mo1–Cl3_Å": 3.11, "forming_Cl3–Si7_Å": 2.29, "bonded": "Mo to 1 Mo and 2 Si; Cl to 1 Si (×3); Si to 1 Mo and 4 Si"}, "after": {"eV_against_the_top_on_the_structures_mesh": -0.99, "parting_Mo1–Cl3_Å": 4.51, "forming_Cl3–Si7_Å": 2.08, "bonded": "Mo to 1 Mo and 2 Si; Cl to 1 Si (×3); Si to 2 Mo and 4 Si"}}, "at_the_top": {"bonds_to_the_slab_Å": {"Mo1–Si(s)": [2.5, 2.54], "Mo1–Mo(s)": [3.26], "Cl4–Si(s)": [2.3], "Cl5–Si(s)": [2.44], "Cl6–Si(s)": [2.19], "Si7–Si(s)": [2.43, 2.5, 2.51, 2.65], "Si7–Mo(s)": [2.74]}, "own_bonds_Å": {"Mo1–Cl2": 2.34, "Mo1–Cl4": 2.61, "Mo1–Cl5": 2.52, "Mo1–Cl6": 2.68, "Cl3–Si7": 2.29}, "bader_charge_e": -1.51, "bader_charges_e": {"Mo1": 1.11, "Cl2": -0.49, "Cl3": -0.61, "Cl4": -0.61, "Cl5": -0.55, "Cl6": -0.67, "Si7": 0.3}, "work_function_eV": {"clean": 4.58, "with_it": 5.49}, "d_band_centre_of_the_bonded_atoms_when_clean_eV": -0.28, "moment_of_the_cell_μB": 1.11, "largest_move_of_a_slab_atom_Å": 0.93, "wavenumbers_cm-1": "150i 55 65 74 76 96 112 118 131 148 152 155 166 174 185 227 231 274 275 325 353", "structure_Å": "Mo1 0.00 0.00 1.79; Cl2 -0.12 -0.03 4.13; Cl3 -0.28 3.01 2.51; Cl4 -0.06 -2.60 2.08; Cl5 2.47 -0.26 2.20; Cl6 -2.62 -0.43 2.17; Si7 -0.27 4.12 0.51; Mo(s) -1.28 0.37 -1.18; Si(s) 1.02 -0.68 -0.43; Si(s) 0.61 1.67 0.04; Si(s) 0.02 -3.79 0.12; Si(s) 3.46 -1.02 0.10; Si(s) -3.07 -0.83 0.07; Si(s) -0.53 4.37 -1.89; Mo(s) 1.87 3.56 -1.10; Si(s) 1.11 6.01 -0.36; Si(s) -2.13 2.74 -0.45"}}, "notes": ["Past the top further bonds part, to give MoCl3* + SiCl* + Cl*, so the path doesn't end at the equation's products, and any backward rate follows only from detailed balance."], "doubts": ["Some of these results are doubtful; see the notes after them."], "notes_on_the_results": {"doubts": ["SiCl* moves distant atoms of the slab by up to 0.44 Å, so its energy may include a change of the face itself.", "The top moves distant atoms of the slab by up to 0.46 Å, so its energy may include a change of the face itself."]}, "run_times": ["a search for a fragment's poses with the learned potential PET-MAD (90 atoms): 1,091 s on 16 vCPUs (AMD EPYC).", "a search for a step's saddles with the learned potential PET-MAD (91 atoms): 3,442 s on 16 vCPUs (AMD EPYC).", "rev-vdW-DF2 search for a saddle and its ends in our DFT code, with the learned potential PET-MAD choosing the steps, 2 runs (91 atoms): 1,023 to 2,453 s each on 16 vCPUs (AMD EPYC).", "rev-vdW-DF2 relaxation of a slab in our DFT code (84 atoms): 23 s on 16 vCPUs (AMD EPYC).", "rev-vdW-DF2 single point on a slab in our DFT code, with a search for lower electronic states, 3 runs (84 to 91 atoms): 16 to 246 s each on 16 vCPUs (AMD EPYC).", "r²SCAN+rVV10 single point on a slab in our DFT code, with a search for lower electronic states, 2 runs (84 to 91 atoms): 92 to 363 s each on 16 vCPUs (AMD EPYC).", "optB88-vdW single point on a slab in our DFT code, with a search for lower electronic states, 2 runs (84 to 91 atoms): 29 to 255 s each on 16 vCPUs (AMD EPYC).", "RPBE single point on a slab in our DFT code, with a search for lower electronic states, 2 runs (84 to 91 atoms): 41 to 184 s each on 16 vCPUs (AMD EPYC).", "searches for saddles and their ends with a learned potential, and not DFT (91 atoms): 28 s on one shared H100.", "rev-vdW-DF2 force constants of an adsorbate by finite differences in our DFT code, 2 runs (91 atoms): 612 to 622 s each on 16 vCPUs (AMD EPYC)."]}